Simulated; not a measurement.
{"formula": "TmOI", "space_group": "P4/nmm", "property": "point defect", "of": {"defect": "interstitial I"}, "method": {"name": "HSE06 supercell at one k-point, with the atoms held where r²SCAN+rVV10 left them after a search in PBEsol, and corrected for its size", "program": "VASP 6.6.1, with our DFT code for the band gap and the permittivities, and pydefect 0.10.1 for the correction"}, "notes": ["Charges from +1 to −1 were calculated, in a supercell of 48 atoms whose images lie 10.9 Å apart. There, at one mean-value k-point, away from Γ, VASP relaxed twelve defect structures with PBEsol, and then, with r²SCAN+rVV10, the best at each charge that the defect held. A relaxation stops, often at its first step in the second functional, once it is predicted to gain under 4 meV more in the first or 8 meV in the second, and that gain is counted. One that runs out of steps may have up to 50 meV left. The size correction (after Kumagai and Oba) uses a static permittivity of 5.8 to 15.6 by axis.", "Only its likeliest places were calculated, so a lower one may have been missed. Only the nearest neighbours are listed, so longer bonds may be left out.", "The remaining notes are on the crystal's structure and ground state.", "Tm is calculated as trivalent, with its 4f electrons held in the core, so their moment and levels are left out. Its PAW file is pslibrary's, regenerated with an added f projector that was set by agreement with VASP.", "Tm's empty 4f level may really lie below the conduction band, and narrow the gap.", "The gap in r²SCAN+rVV10 is usually too narrow, unless a real 4f level lies inside it.", "With spin–orbit coupling a gap in r²SCAN+rVV10 is usually too narrow, so it needn't be nearer the real one than the gap without.", "The ground state's values with spin–orbit coupling are our DFT code's without it, plus the changes that VASP finds in r²SCAN, since our DFT code can't add it with our PAW files that hold 4f electrons in the core."], "caution": "Some of these results are doubtful; see the notes after them.", "values": {"host_band_gap_eV": 4.27, "stable_charges": [1, -1], "further_charges_may_be_stable": true, "transition_levels": [{"charges": "+1/-1", "above_valence_band_eV": 2.68, "below_conduction_band_eV": 1.59}]}, "structure": {"origin_choice": 2, "cell": {"a": 3.85, "c": 9.156}, "sites": [["Tm", "2c", 0.25, 0.25, 0.1155], ["O", "2a", 0.75, 0.25, 0], ["I", "2c", 0.25, 0.25, 0.6786]], "relaxed_in": "r²SCAN+rVV10", "starting_structure": "a measured one from the Crystallography Open Database"}, "ground_state": {"method": "r²SCAN+rVV10", "program": "our DFT code", "energy_above_hull_meV_per_atom": 0, "magnetic_order_without_4f_moments": "none"}, "notes_on_the_results": {"notes": ["VASP then ran HSE06 on three of the defect's structures and on the perfect cell, with the atoms held. Those are the states that were stable in r²SCAN or might become so, and the hybrid hasn't tested any other charge. The valence-band top is the perfect cell's highest level, moved by r²SCAN's step from its k-point to the true top, and the gap of 4.3 eV is HSE06's by our DFT code. These values leave out spin–orbit coupling, which narrows the ground state's gap by 0.22 eV. The 4f electrons of Tm are held in the core, so any band edge, level or trapping that they would bring is left out.", "As the Fermi level rises through the gap, the defect's charge goes from +1 to −1. (+1/−1) lies 2.68 eV above the valence-band top and 1.59 eV below the conduction-band bottom. It takes more than one electron at once, but there the charge 0 lies 0.08 eV higher, so near that a negative U isn't shown.", "Counting from the valence-band top, the study from r²SCAN+rVV10's energies, in the same gap, has (+1/−1) at 2.76 eV.", "At a charge of −1, it has 1 Tm at 2.80 Å and 5 I at 3.04 to 3.30 Å. At a charge of +1, it has 4 I at 2.94 to 3.57 Å, 2 Tm at 3.06 Å and 1 O at 3.32 Å, and 2 I atoms have moved 1.0 to 1.2 Å away from it.", "Not every starting structure settled in the search for a distortion that traps an electron at a charge of +1, so a lower state at a charge of 0 may have been missed.", "HSE06 often makes so wide a gap too narrow, by a few tenths of an eV or, in the widest, by over 2 eV, so levels may lie further from one edge or both than is given, and one just inside the true gap may be missed.", "The remaining notes are on the crystal's structure and ground state.", "Learned potentials relaxed some other structures of this formula and put them higher, and DFT didn't calculate them, so one may still be lower.", "The ground state's band edges weren't searched for again with spin–orbit coupling, so its gap with that may be too wide."], "on_the_method": {"known_error": "This sort of defect wasn't checked systematically, but donors' levels deeper than 0.1 eV were 0.3 eV from measured ones on average, and anion vacancies' 0.5 eV."}}, "run_times": {"this_property": ["Our DFT code, r²SCAN single point, 2 runs (6 atoms): 8 s (294 k-points) and 10 s (72 k-points) on 4 vCPUs (Intel Xeon).", "Our DFT code, r²SCAN single point with band energies, 3 runs (6 atoms): from 6 s (72 k-points, bands at 13 k-points) to 8 s (72 k-points, bands at 65 k-points) on 4 vCPUs (Intel Xeon), summing to 20 s.", "Our DFT code, HSE06 single point with band energies (6 atoms, 36 k-points, bands at 1 k-point): 10 s on 16 vCPUs (AMD EPYC).", "Our DFT code, r²SCAN DFPT Γ-point phonons, permittivity and Born charges with their ground state (6 atoms, 72 k-points, 480-point k-mesh for the field's response in a reduced basis, 1,536-point k-mesh for the sum of the electric susceptibility): 11 min on 4 vCPUs (Intel Xeon).", "pydefect, finite-size charge corrections, 17 runs: 1 to 3 s each on 4 vCPUs, summing to 32 s.", "Its runs, timed or not, include those on the perfect crystal, and the semilocal search for the defect's structures."]}}